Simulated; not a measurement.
{"formula": "NaCaAlF6", "space_group": "P321", "property": "Bader charges", "method": {"name": "r²SCAN, with Bader's analysis of the density", "program": "our DFT code", "known_error": "In our tests on over 100 crystals, our DFT code's and VASP's mean charges of an element differed by 0.01 e in the median, and by about 0.3 e at most, in perchlorates, where our DFT code's match a calculation with all the electrons."}, "notes": ["A Bader charge is not an oxidation state: in a salt it's usually smaller, and in an alloy it also counts how the atoms share the space.", "Our own script averages the atoms' charges, and gives any maximum of the density on a bond between two like atoms of a non-metal or metalloid to those atoms.", "The remaining notes are on the crystal's structure and ground state.", "The gap of a halide in r²SCAN is typically 25 to 35% too narrow, by our tests."], "structure": {"cell": {"a": 8.913, "c": 5.055}, "sites": [["Na", "3e", 0.2877, 0, 0], ["Ca", "3f", 0.6284, 0, 0.5], ["Al", "1b", 0, 0, 0.5], ["Al", "2d", "1/3", "2/3", -0.0004], ["F", "6g", 0.0852, 0.8913, 0.2992], ["F", "6g", 0.1428, 0.5542, 0.2076], ["F", "6g", 0.2248, 0.7492, 0.7919]], "relaxed_in": "r²SCAN", "starting_structure": "a measured one from the Crystallography Open Database"}, "values": {"mean_charges_e": {"Na": 0.91, "Ca": 1.71, "Al": 2.64, "F": -0.88}, "mean_basin_volumes_Å3": {"Na": 7.8, "Ca": 12.2, "Al": 3.0, "F": 15.4}}, "ground_state": {"method": "r²SCAN", "program": "our DFT code", "energy_above_hull_meV_per_atom": 0, "magnetic_order": "none"}, "run_times": {"this_property": ["Our DFT code, r²SCAN single point with Bader charges (27 atoms, 144 k-points): 17 s on 16 vCPUs (AMD EPYC)."]}}